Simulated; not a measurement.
{"series": "Wet etching of Si(OH)₃–CH₂SiH₃, with 3 further water molecules", "what_changes": "the etchant", "about": "These values are gathered from the members' own records, and the series may have further members that aren't given here. A pair of members is compared in the methods that have both. The methods disagree on it if two put it in opposite orders, each by more than any stated margin, and it's otherwise too close to tell if one is within that margin. Signs are counted likewise. A percentage is null where the mean size is within the margin. Agreement between methods doesn't show that they're right.", "quantities": [{"quantity": "the free-energy barrier at 25 °C, in kJ/mol, as the largest rise from the separate reactants, their complex or an intermediate", "methods_and_checks": ["Each cluster is a free molecule, whose name gives the bond that breaks after a dash, or as atoms 1 and 2 of its SMILES, and one step's rate isn't a film's etch rate. The functionals' values are def2-TZVPD single points by PySCF 2.15.1, in SMD water unless another continuum is named, on B3LYP-D4's structures, which a learned potential proposed, and with B3LYP-D4's vibrations. Any CCSD(T) is Psi4 1.11's DLPNO, with MP2's correction to the basis limit and ωB97M-V's solvation. The separate reactants are the cluster alone, and the etchant with its waters, each at 1 mol/L but for water, which is pure. Every method's barrier is along the path whose top is the lowest found by ωB97M-V, though it may start from a minimum beside that path, and every method's highest free energy is on that same path, which needn't be the lowest by the other methods. These calculations missed their check against measurements. ωB97M-V's barriers are 13 kJ/mol (17%) off on average for molecules in water, and order 49 of 53 clearly different pairs rightly, but its differences are about as far off as the measured ones are large. Against films' etch rates it's 27 kJ/mol (30%) off for Si, Ge and their compounds, and 44 (54%) too low for metals' oxides. It orders only 24 of 35 clear pairs of films rightly, and wrongly makes nitride faster than silica in dilute HF, and Ge slower than Si in H₂O₂.", {"for": ["OH⁻", "H₃O⁺ (hydrolysis)", "water, helped by NH₃", "water, helped by ethylenediamine", "OH⁻ with N(CH₃)₄⁺"], "about": "Water's own path also runs in such a bath, so a barrier above water's doesn't mean that this etchant slows the step."}, {"for": ["H₃O⁺ (hydrolysis)"], "about": "H₃O⁺ has to stay beside the bond, and one of its own few waters attacks, so its barrier is probably higher than in a bath. "}, {"for": ["two HF", "HF with H₃O⁺", "F⁻ with NH₄⁺", "OH⁻ with N(CH₃)₄⁺", "H₂O₂ with F⁻, as an oxidant", "H₂SO₅, as an oxidant"], "about": "The etchant's parts start together, and the cost of bringing them together from a dilute bath is left out."}, {"for": ["H₂O₂, as an oxidant", "HO₂⁻, as an oxidant", "peracetic acid, as an oxidant", "H₂O₂ with F⁻, as an oxidant", "H₂SO₅, as an oxidant"], "about": "In our oxidations by peroxides, ωB97M-V is on average 14 kJ/mol (about 12% of the barrier) above CCSD(T) at 100 highest saddles whose O–O is over 1.7 Å, by up to 49, but on average level with it at 292 shorter ones. So a barrier with a long O–O is probably too high, and its choice between two mechanisms with unlike O–O lengths is unreliable."}, {"for": ["H₂O₂, as an oxidant", "HO₂⁻, as an oxidant", "peracetic acid, as an oxidant", "H₂O₂ with F⁻, as an oxidant", "H₂SO₅, as an oxidant"], "about": "The products' complex is the lowest oxidised form that was found, which may lie further steps beyond the last saddle."}]}, {"quantity": "the path's highest free energy above the separate reactants at 25 °C, in kJ/mol", "methods_and_checks": ["Each cluster is a free molecule, whose name gives the bond that breaks after a dash, or as atoms 1 and 2 of its SMILES, and one step's rate isn't a film's etch rate. The functionals' values are def2-TZVPD single points by PySCF 2.15.1, in SMD water unless another continuum is named, on B3LYP-D4's structures, which a learned potential proposed, and with B3LYP-D4's vibrations. Any CCSD(T) is Psi4 1.11's DLPNO, with MP2's correction to the basis limit and ωB97M-V's solvation. The separate reactants are the cluster alone, and the etchant with its waters, each at 1 mol/L but for water, which is pure. Every method's barrier is along the path whose top is the lowest found by ωB97M-V, though it may start from a minimum beside that path, and every method's highest free energy is on that same path, which needn't be the lowest by the other methods. These calculations missed their check against measurements. ωB97M-V's barriers are 13 kJ/mol (17%) off on average for molecules in water, and order 49 of 53 clearly different pairs rightly, but its differences are about as far off as the measured ones are large. Against films' etch rates it's 27 kJ/mol (30%) off for Si, Ge and their compounds, and 44 (54%) too low for metals' oxides. It orders only 24 of 35 clear pairs of films rightly, and wrongly makes nitride faster than silica in dilute HF, and Ge slower than Si in H₂O₂.", {"for": ["OH⁻", "H₃O⁺ (hydrolysis)", "water, helped by NH₃", "water, helped by ethylenediamine", "OH⁻ with N(CH₃)₄⁺"], "about": "Water's own path also runs in such a bath, so a barrier above water's doesn't mean that this etchant slows the step."}, {"for": ["H₃O⁺ (hydrolysis)"], "about": "H₃O⁺ has to stay beside the bond, and one of its own few waters attacks, so its barrier is probably higher than in a bath. "}, {"for": ["two HF", "HF with H₃O⁺", "F⁻ with NH₄⁺", "OH⁻ with N(CH₃)₄⁺", "H₂O₂ with F⁻, as an oxidant", "H₂SO₅, as an oxidant"], "about": "The etchant's parts start together, and the cost of bringing them together from a dilute bath is left out."}, {"for": ["H₂O₂, as an oxidant", "HO₂⁻, as an oxidant", "peracetic acid, as an oxidant", "H₂O₂ with F⁻, as an oxidant", "H₂SO₅, as an oxidant"], "about": "In our oxidations by peroxides, ωB97M-V is on average 14 kJ/mol (about 12% of the barrier) above CCSD(T) at 100 highest saddles whose O–O is over 1.7 Å, by up to 49, but on average level with it at 292 shorter ones. So a barrier with a long O–O is probably too high, and its choice between two mechanisms with unlike O–O lengths is unreliable."}, {"for": ["H₂O₂, as an oxidant", "HO₂⁻, as an oxidant", "peracetic acid, as an oxidant", "H₂O₂ with F⁻, as an oxidant", "H₂SO₅, as an oxidant"], "about": "The products' complex is the lowest oxidised form that was found, which may lie further steps beyond the last saddle."}]}, {"quantity": "the free energy of the whole reaction with the neutral reagent, between separate molecules with no explicit water at 25 °C, in kJ/mol", "methods_and_checks": ["Each cluster is a free molecule, whose name gives the bond that breaks after a dash, or as atoms 1 and 2 of its SMILES, and one step's rate isn't a film's etch rate. The functionals' values are def2-TZVPD single points by PySCF 2.15.1, in SMD water unless another continuum is named, on B3LYP-D4's structures, which a learned potential proposed, and with B3LYP-D4's vibrations. Any CCSD(T) is Psi4 1.11's DLPNO, with MP2's correction to the basis limit and ωB97M-V's solvation. The separate reactants are the cluster alone, and the etchant with its waters, each at 1 mol/L but for water, which is pure.", "Against eight measured equilibria, ωB97M-V's net reactions are 28 kJ/mol (109%) too favourable for the four in which HF replaces a borate's OH, and 6 (47%) off on average for the rest.", {"for": ["HF"], "about": "Against the NBS tables (Wagman et al., J. Phys. Chem. Ref. Data 11, Suppl. 2, 1982), ωB97M-V in SMD hydrates a lone HF 14 kJ/mol (43%) too weakly, and a water 4 kJ/mol (16%) too strongly, which by itself makes the side with HF too high."}], "agreement": {"margin": 4.0, "all methods": {"on_each_pair's_order": {"agree": 14, "disagree": 1}}, "PBE0-D3(BJ) against ωB97M-V": {"on_each_pair's_order": {"agree": 14, "disagree": 0, "too_close_to_tell": 1}, "mean_difference": 7.08, "mean_absolute_difference_as_percent_of_the_mean_size": 3.4}, "r²SCAN-D4 against ωB97M-V": {"on_each_pair's_order": {"agree": 14, "disagree": 0, "too_close_to_tell": 1}, "mean_difference": 2.05, "mean_absolute_difference_as_percent_of_the_mean_size": 3.4}, "LC-ωPBE-D3(BJ) against ωB97M-V": {"on_each_pair's_order": {"agree": 14, "disagree": 0, "too_close_to_tell": 1}, "mean_difference": 3.83, "mean_absolute_difference_as_percent_of_the_mean_size": 1.9}, "CCSD(T) against ωB97M-V": {"on_each_pair's_order": {"agree": 14, "disagree": 0, "too_close_to_tell": 1}, "mean_difference": -3.85, "mean_absolute_difference_as_percent_of_the_mean_size": 1.8}, "ωB97M-V in C-PCM against ωB97M-V": {"on_each_pair's_order": {"agree": 14, "disagree": 0, "too_close_to_tell": 1}, "mean_difference": -3.32, "mean_absolute_difference_as_percent_of_the_mean_size": 1.6}}}]}